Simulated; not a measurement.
{"formula": "C14H14Cu2I2N4", "space_group": "C2/c", "property": "electric field gradients and quadrupole couplings", "method": {"name": "r²SCAN+rVV10", "program": "dft", "known_error": "In our tests on 74 crystals, 83 quadrupole couplings of various elements lay typically 10% from the measured ones, and within 25% four times in five, though small ones can be far off."}, "notes": ["The gradients are for atoms at rest. Vzz is the tensor's principal value of largest size. A coupling is the size of eQVzz/h, for the isotope's tabulated quadrupole moment Q (Stone, IAEA, INDC(NDS)-0833, 2021). A site's number counts its element's sites in the structure's order.", "Spin–orbit coupling is left out, which can move the gradients at and beside I. In our tests it moved some heavy elements' by next to nothing, and Bi's in Bi₂Se₃ by over half.", "Our tests had no ²H, and no ¹⁴N in a molecule. Where water or a CH₃, NH₃ or NH₄ group turns, a measured coupling is an average, and can be far smaller.", "The remaining notes are on the crystal's structure and ground state.", "r²SCAN binds monovalent Cu in halides too weakly against divalent Cu and the metal, by 0.3 to 0.5 eV for each Cu atom in our tests against measurement. So it makes the real CuCl, CuBr and CuI unstable, and halides with less Cu too stable.", "r²SCAN+rVV10 puts Cu's and Ag's filled d levels too high, so such a compound's gap is typically 0.6 to 1.1 eV too narrow, and can close."], "caution": "Some of these results are doubtful; see the notes after them.", "structure": {"cell": {"a": 18.891, "b": 8.818, "c": 10.481, "beta": 107.39}, "sites": [["Cu", "8f", 0.032, 0.1115, 0.4635], ["C", "8f", 0.0812, 0.3516, 0.3273], ["C", "8f", 0.0861, 0.4694, 0.2288], ["C", "8f", 0.1375, 0.3417, 0.4578], ["C", "8f", 0.1731, 0.2223, 0.6637], ["C", "8f", 0.2022, 0.4289, 0.4923], ["C", "8f", 0.2395, 0.3013, 0.7039], ["C", "8f", 0.2457, 0.0941, 0.3843], ["N", "8f", 0.0276, 0.2532, 0.3086], ["N", "8f", 0.1235, 0.2403, 0.5438], ["H", "8f", 0.0451, 0.4511, 0.1321], ["H", "8f", 0.0774, 0.4178, 0.7654], ["H", "8f", 0.141, 0.4688, 0.2146], ["H", "8f", 0.1577, 0.1419, 0.729], ["H", "8f", 0.1934, 0.0338, 0.3594], ["H", "8f", 0.2125, 0.5099, 0.4223], ["H", "8f", 0.221, 0.2186, 0.1985], ["I", "8f", 0.0836, 0.1607, 0.961]], "relaxed_in": "r²SCAN+rVV10", "starting_structure": "a measured one from the Crystallography Open Database"}, "values": {"sites": {"Cu": {"Vzz_1e21_V_per_m2": 4.22, "asymmetry": 0.7, "Vzz_axis": "at 87° to its shortest bond (to N)", "isotope": "63Cu", "quadrupole_coupling_size_MHz": 22.5, "highest_NQR_line_MHz": 12.1}, "C1": {"Vzz_1e21_V_per_m2": 2.41, "asymmetry": 0.65}, "C2": {"Vzz_1e21_V_per_m2": 1.09, "asymmetry": 0.51}, "C3": {"Vzz_1e21_V_per_m2": 2.15, "asymmetry": 0.91}, "C4": {"Vzz_1e21_V_per_m2": 3.03, "asymmetry": 0.79}, "C5": {"Vzz_1e21_V_per_m2": 2.96, "asymmetry": 0.16}, "C6": {"Vzz_1e21_V_per_m2": 3.02, "asymmetry": 0.0}, "C7": {"Vzz_1e21_V_per_m2": 3.69, "asymmetry": 0.02}, "N1": {"Vzz_1e21_V_per_m2": -6.49, "asymmetry": 0.89, "isotope": "14N", "quadrupole_coupling_size_MHz": 3.21, "highest_NQR_line_MHz": 3.12}, "N2": {"Vzz_1e21_V_per_m2": -7.22, "asymmetry": 0.14, "isotope": "14N", "quadrupole_coupling_size_MHz": 3.57, "highest_NQR_line_MHz": 2.8}, "H1": {"Vzz_1e21_V_per_m2": 2.82, "asymmetry": 0.05, "isotope": "2H", "quadrupole_coupling_size_MHz": 0.195, "highest_NQR_line_MHz": 0.148}, "H2": {"Vzz_1e21_V_per_m2": 2.66, "asymmetry": 0.03, "isotope": "2H", "quadrupole_coupling_size_MHz": 0.184, "highest_NQR_line_MHz": 0.139}, "H3": {"Vzz_1e21_V_per_m2": 2.8, "asymmetry": 0.04, "isotope": "2H", "quadrupole_coupling_size_MHz": 0.193, "highest_NQR_line_MHz": 0.147}, "H4": {"Vzz_1e21_V_per_m2": 2.83, "asymmetry": 0.08, "isotope": "2H", "quadrupole_coupling_size_MHz": 0.196, "highest_NQR_line_MHz": 0.151}, "H5": {"Vzz_1e21_V_per_m2": 2.82, "asymmetry": 0.03, "isotope": "2H", "quadrupole_coupling_size_MHz": 0.195, "highest_NQR_line_MHz": 0.148}, "H6": {"Vzz_1e21_V_per_m2": 2.87, "asymmetry": 0.06, "isotope": "2H", "quadrupole_coupling_size_MHz": 0.199, "highest_NQR_line_MHz": 0.152}, "H7": {"Vzz_1e21_V_per_m2": 2.78, "asymmetry": 0.05, "isotope": "2H", "quadrupole_coupling_size_MHz": 0.192, "highest_NQR_line_MHz": 0.147}, "I": {"Vzz_1e21_V_per_m2": 35.7, "asymmetry": 0.41, "isotope": "127I", "quadrupole_coupling_size_MHz": 594, "highest_NQR_line_MHz": 173}}}, "ground_state": {"method": "r²SCAN+rVV10", "program": "dft", "energy_above_hull_meV_per_atom": 226, "magnetic_order": "none"}, "notes_on_the_results": {"notes": ["By Löwdin's projections, Cu's d orbitals hold 9.76 electrons, and dxy + dx²−y² − (dxz + dyz)/2 − dz² is 0.00, with z along the axis of Vzz. These counts move charge from anions to cations, so they compare only between sites with like neighbours, and to about 0.03 electron. A positive imbalance makes Vzz more positive, but uneven p orbitals, which aren't counted, often outweigh it.", "Where the asymmetry is near 1, Vzz's sign and axis say little.", "The remaining notes are on the crystal's structure and ground state.", "Its volume ends 5% smaller than in the measured structure from which it began. The calculation leaves out thermal and zero-point expansion."]}, "run_times": {"this_property": ["r²SCAN+rVV10 single point with electric field gradients (72 atoms, 50 k-points): 24 s on 16 vCPUs (AMD EPYC).", "r²SCAN+rVV10 single point (72 atoms, 50 k-points): 74 s on 16 vCPUs (Intel Xeon).", "Together these used 26 vCPU-minutes."]}}